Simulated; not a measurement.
{"material": "amorphous SiO₂/largely crystalline HfO₂ with an oxide layer of Hg, at 3.6×10¹⁴ cations/cm²", "family": "thinner and thicker dipole layers between amorphous silica and largely crystalline hafnia", "design": {"dopant": "Hg", "codopant": null, "share": 50, "cations": 4}, "added_cations_1e14_per_cm2": {"Hg": 3.63}, "method": "Learned potentials made this structure. NEP89 quenched the two films, and PET-MAD relaxed them, and then, with every mass set to 25 u, melted the middle of the stack at 5000 K, held it at 3200 K for 4.5 ps, cooled it to 1400 K in 9 ps and then to 100 K, and relaxed it. r²SCAN at 500 eV (PAW, Γ point, dipole correction) then relaxed it for up to 12 steps, towards 0.12 eV/Å. Atoms tagged 0 stayed where the potentials put them, and those tagged 2 moved as one body. The undoped stacks' and crystalline oxides' values were calculated beforehand in the DFT code, with the same PAW files. A threshold shift is the vacuum step of a blank, which is the same stack with a layer of HfO₂, less this stack's. The blank's layer has as many cations as this one. What HSE06 adds to the blank is taken from a blank with eight. No cell was tested for whether bonds still join the silica to the hafnia.", "check_against_measurements": "At this dose the method failed its check. With La, Al and Y, mean shifts from the blank were 0.165 V off, where predicting no shift gives 0.166, though the three came out in the measured order. From the stack with no layer, which wasn't the check's zero, they were 0.05 V off. The measured values were interpolated or scaled from other doses, and the other elements and quantities are unchecked at this one. No measured shift was compared for Hg.", "limits": "There is no silicon channel, gate metal or fixed charge, and the layer was put at the interface by hand. The potentials have no explicit long-range electrostatics. PET-MAD's energies favour large dipoles more than r²SCAN's do, so it probably exaggerates differences between layers. The slab's free faces can set its gap. The melt's height is fixed by an assumed volume for each oxide, which the added thickness mostly repeats.", "note": "This is one small glass. Its step scatters from glass to glass by 0.6 to 1.2 V, depending on the layer, so only the mean of many is a prediction. A state's shares are as the DFT code divides it among the atoms, and another division would give other shares.", "zero_of_the_shifts": "The blank only adds HfO₂ to HfO₂, which should shift nothing, yet its vacuum step lies 0.21 ± 0.05 V from that of the stack with no layer, for an unknown cause. So the zero of these shifts is unsure by about that much, and those from the blank were mostly more negative than the measured ones.", "threshold_shift_of_all_cells_V": {"mean": -0.625, "standard_error": 0.087, "cells": 96, "mean_from_the_stack_with_no_layer": -0.365}, "r2SCAN": {"vacuum_step_hafnia_less_silica_eV": 1.037, "slab_gap_eV": 2.465, "highest_filled_state_shares": {"O": 0.89, "Si": 0.0, "Hf": 0.04, "Hg": 0.06}, "lowest_empty_state_shares": {"O": 0.59, "Si": 0.24, "Hf": 0.01, "Hg": 0.16}, "threshold_shift_V": -2.608, "largest_force_left_eV_per_angstrom": 0.094, "dopants": {"Hg": {"effective_coordination_number": 2.9, "oxygen_bond_angstrom": 2.112, "share_of_its_oxygens_on_Si": 0.18, "share_of_its_oxygens_on_Hf": 0.82}}, "Si_O_Si_bridges": 46, "oxygens_on_one_Si": 4, "O_O_bonds": 0}, "structure_from_the_learned_potentials": {"cell_angstrom": [10.5, 10.5, 28.0], "elements": "O O O O O Si Si O O O O O O O Si O O Si O O O Si Si Si Si O O Si O O O Si O Si O O O O O O O Si O O O Si O Si O O Si Si O O Si O Si O O Si Si O O O Si O Si O O Si O Si Hf Hf Hf Hf Hf O O O O Hf O O Hf O Hf Hf Hf O O O O Hf O Hf O O O O O O O O O O O O O O O Hf Hf O Hf O Hf O O O Hf O Hf O O O O Hf O Hf O Hf Hf Hf O O O O O O O O O Hf O Hg Hg O O Hg Hg O", "tags": "11101111001111100001111010001011000001101101100001000001001011000110000121212121212221212211122211122221221121121221221211112211111121221221221111111111", "positions_angstrom": [[3.173, 8.536, 12.987], [2.293, 7.722, 10.631], [2.228, 4.813, 10.154], [6.349, 4.383, 5.895], [9.43, 8.372, 9.937], [3.187, 7.328, 11.973], [1.942, 4.634, 11.76], [4.695, 7.068, 11.456], [3.03, 7.819, 6.248], [0.044, 4.913, 8.626], [0.373, 4.257, 11.963], [8.235, 3.571, 12.234], [8.201, 10.015, 11.55], [6.149, 4.981, 11.69], [2.888, 10.138, 13.456], [4.617, 9.996, 6.416], [5.6, 1.878, 5.902], [1.66, 4.864, 8.682], [2.139, 3.711, 7.65], [2.394, 6.014, 12.497], [7.372, 7.424, 11.531], [6.665, 3.421, 11.789], [2.382, 8.221, 9.172], [7.954, 4.515, 6.16], [6.143, 6.444, 11.037], [3.749, 8.804, 8.596], [10.024, 2.492, 7.581], [2.183, 3.877, 6.029], [6.551, 2.863, 10.219], [4.959, 3.397, 7.975], [1.408, 10.226, 12.475], [9.665, 3.189, 11.614], [3.728, 3.622, 5.599], [8.817, 10.15, 6.296], [9.662, 0.844, 5.564], [1.021, 2.878, 5.434], [1.15, 9.013, 8.594], [5.869, 2.555, 12.881], [6.295, 6.44, 9.403], [2.187, 6.271, 8.087], [1.068, 3.264, 18.582], [3.208, 2.091, 11.521], [5.723, 0.973, 8.374], [0.017, 0.18, 10.125], [1.77, 1.781, 10.857], [6.803, 7.678, 8.446], [1.872, 5.429, 5.62], [10.202, 9.527, 9.078], [5.679, 7.827, 7.277], [3.515, 1.042, 12.703], [5.149, 3.364, 6.347], [10.038, 2.383, 5.953], [9.385, 9.998, 7.797], [8.171, 4.303, 7.775], [5.798, 0.552, 6.792], [4.156, 2.089, 10.214], [9.48, 3.697, 8.523], [8.848, 3.365, 5.413], [10.071, 1.727, 12.191], [4.233, 8.568, 7.082], [8.001, 8.695, 10.699], [9.386, 3.132, 10.01], [7.244, 10.468, 6.412], [8.555, 5.945, 5.643], [9.135, 7.288, 6.362], [3.036, 3.551, 12.226], [5.381, 2.353, 9.204], [8.223, 7.359, 7.721], [0.26, 7.228, 6.54], [1.817, 6.752, 6.575], [8.934, 8.699, 5.561], [0.682, 0.751, 11.488], [0.97, 1.386, 22.15], [5.104, 4.985, 18.533], [3.564, 3.136, 21.066], [2.412, 6.662, 17.338], [8.812, 6.636, 21.042], [3.754, 3.08, 18.763], [2.448, 4.884, 20.77], [6.203, 6.561, 18.243], [7.693, 4.887, 20.758], [5.219, 1.692, 14.766], [4.935, 3.14, 22.539], [7.377, 10.13, 22.576], [6.229, 1.384, 22.162], [1.125, 10.114, 18.48], [3.565, 6.638, 21.063], [7.88, 2.923, 17.177], [8.81, 10.136, 21.041], [2.121, 3.133, 22.587], [6.276, 3.434, 18.336], [1.057, 6.603, 18.76], [9.128, 8.486, 16.75], [6.229, 4.886, 22.159], [10.179, 3.135, 22.517], [0.974, 4.883, 22.152], [9.077, 3.107, 18.946], [9.318, 1.432, 16.854], [3.787, 3.139, 15.166], [4.974, 1.392, 20.58], [4.975, 8.386, 20.579], [7.378, 6.636, 22.573], [2.12, 6.636, 22.579], [4.019, 10.175, 18.87], [7.694, 8.385, 20.755], [10.221, 1.389, 20.561], [6.465, 9.091, 17.402], [4.352, 1.016, 16.623], [10.222, 8.39, 20.562], [8.887, 4.67, 16.884], [3.803, 8.273, 16.901], [6.231, 8.383, 22.157], [10.376, 8.361, 18.384], [7.377, 3.137, 22.575], [0.973, 8.387, 22.15], [3.72, 6.666, 18.992], [3.562, 10.139, 21.062], [4.933, 10.139, 22.534], [1.317, 8.28, 16.829], [2.119, 10.136, 22.583], [2.531, 10.062, 16.89], [9.102, 6.645, 18.923], [5.103, 1.46, 18.416], [6.249, 6.531, 14.887], [10.18, 6.637, 22.517], [4.934, 6.637, 22.539], [4.633, 10.185, 14.159], [5.08, 8.297, 18.45], [7.1, 0.279, 15.226], [2.522, 3.349, 17.047], [6.969, 1.118, 17.982], [10.283, 4.917, 18.394], [8.811, 3.136, 21.042], [0.131, 1.426, 18.417], [2.446, 1.388, 20.767], [10.222, 4.884, 20.564], [9.103, 10.1, 18.875], [2.449, 8.389, 20.769], [4.972, 4.89, 20.58], [1.712, 1.503, 16.948], [10.178, 10.142, 22.516], [7.693, 1.385, 20.764], [1.303, 4.982, 16.756], [8.052, 10.184, 17.011], [2.242, 10.21, 14.933], [7.841, 6.653, 16.617], [5.043, 4.838, 14.849], [3.835, 5.091, 16.991], [6.965, 8.944, 9.431], [5.393, 8.378, 14.706], [7.723, 10.404, 13.41], [6.586, 2.857, 15.637]]}, "structure_after_r2SCAN": {"cell_angstrom": [10.5, 10.5, 28.0], "elements": "O O O O O Si Si O O O O O O O Si O O Si O O O Si Si Si Si O O Si O O O Si O Si O O O O O O O Si O O O Si O Si O O Si Si O O Si O Si O O Si Si O O O Si O Si O O Si O Si Hf Hf Hf Hf Hf O O O O Hf O O Hf O Hf Hf Hf O O O O Hf O Hf O O O O O O O O O O O O O O O Hf Hf O Hf O Hf O O O Hf O Hf O O O O Hf O Hf O Hf Hf Hf O O O O O O O O O Hf O Hg Hg O O Hg Hg O", "tags": "11101111001111100001111010001011000001101101100001000001001011000110000121212121212221212211122211122221221121121221221211112211111121221221221111111111", "positions_angstrom": [[3.122, 8.555, 12.989], [2.298, 7.727, 10.628], [2.216, 4.86, 10.151], [6.349, 4.383, 5.895], [9.428, 8.396, 9.956], [3.167, 7.346, 11.991], [1.919, 4.672, 11.758], [4.67, 7.067, 11.463], [3.03, 7.819, 6.248], [0.044, 4.913, 8.626], [0.357, 4.278, 11.952], [8.226, 3.546, 12.219], [8.156, 10.104, 11.467], [6.195, 5.007, 11.643], [2.876, 10.197, 13.39], [4.617, 9.996, 6.416], [5.6, 1.878, 5.902], [1.66, 4.864, 8.682], [2.139, 3.711, 7.65], [2.348, 6.047, 12.504], [7.34, 7.491, 11.515], [6.669, 3.442, 11.726], [2.382, 8.238, 9.184], [7.954, 4.515, 6.16], [6.133, 6.481, 11.046], [3.749, 8.804, 8.596], [10.024, 2.492, 7.581], [2.183, 3.877, 6.029], [6.589, 2.904, 10.143], [4.959, 3.397, 7.975], [1.461, 10.216, 12.286], [9.666, 3.193, 11.612], [3.728, 3.622, 5.599], [8.817, 10.15, 6.296], [9.662, 0.844, 5.564], [1.021, 2.878, 5.434], [1.15, 9.013, 8.594], [5.799, 2.548, 12.706], [6.279, 6.465, 9.406], [2.187, 6.271, 8.087], [0.92, 3.53, 18.373], [3.199, 2.156, 11.466], [5.723, 0.973, 8.374], [0.007, 0.247, 10.04], [1.766, 1.863, 10.768], [6.803, 7.678, 8.446], [1.872, 5.429, 5.62], [10.202, 9.527, 9.078], [5.679, 7.827, 7.277], [3.463, 1.128, 12.656], [5.149, 3.364, 6.347], [10.038, 2.383, 5.953], [9.385, 9.998, 7.797], [8.171, 4.303, 7.775], [5.798, 0.552, 6.792], [4.167, 2.105, 10.179], [9.48, 3.697, 8.523], [8.848, 3.365, 5.413], [10.105, 1.733, 12.157], [4.233, 8.568, 7.082], [7.982, 8.748, 10.683], [9.393, 3.137, 10.004], [7.244, 10.468, 6.412], [8.555, 5.945, 5.643], [9.135, 7.288, 6.362], [3.044, 3.61, 12.164], [5.397, 2.361, 9.194], [8.223, 7.359, 7.721], [0.26, 7.228, 6.54], [1.817, 6.752, 6.575], [8.934, 8.699, 5.561], [0.706, 0.795, 11.397], [0.812, 1.653, 21.927], [4.928, 5.248, 18.306], [3.407, 3.403, 20.842], [2.246, 6.919, 17.118], [8.655, 6.903, 20.818], [3.599, 3.345, 18.538], [2.29, 5.151, 20.546], [6.022, 6.808, 17.942], [7.535, 5.154, 20.534], [5.085, 1.836, 14.639], [4.777, 3.407, 22.315], [7.22, 10.397, 22.352], [6.072, 1.651, 21.938], [0.98, 10.392, 18.316], [3.408, 6.904, 20.839], [7.73, 3.185, 16.949], [8.653, 10.402, 20.818], [1.964, 3.4, 22.363], [6.103, 3.707, 18.07], [0.899, 6.858, 18.542], [8.995, 8.768, 16.53], [6.072, 5.152, 21.935], [10.022, 3.402, 22.294], [0.816, 5.15, 21.929], [8.922, 3.37, 18.715], [9.168, 1.693, 16.632], [3.671, 3.334, 14.979], [4.817, 1.659, 20.356], [4.817, 8.653, 20.355], [7.221, 6.903, 22.35], [1.962, 6.903, 22.355], [3.841, 10.427, 18.639], [7.536, 8.652, 20.531], [10.064, 1.656, 20.337], [6.32, 9.373, 17.231], [4.219, 1.226, 16.447], [10.065, 8.657, 20.339], [8.746, 4.914, 16.647], [3.669, 8.511, 16.669], [6.073, 8.65, 21.934], [10.235, 8.627, 18.184], [7.22, 3.404, 22.352], [0.816, 8.654, 21.926], [3.556, 6.924, 18.762], [3.405, 10.406, 20.838], [4.776, 10.406, 22.31], [1.175, 8.562, 16.661], [1.961, 10.403, 22.359], [2.403, 10.322, 16.771], [8.939, 6.911, 18.684], [4.967, 1.737, 18.229], [6.203, 6.627, 14.653], [10.023, 6.904, 22.293], [4.776, 6.904, 22.315], [4.571, 10.252, 14.057], [4.924, 8.547, 18.232], [6.949, 0.542, 15.055], [2.347, 3.61, 16.851], [6.83, 1.399, 17.796], [10.124, 5.178, 18.173], [8.653, 3.404, 20.819], [-0.026, 1.696, 18.206], [2.289, 1.655, 20.544], [10.064, 5.151, 20.341], [8.955, 10.368, 18.658], [2.291, 8.656, 20.545], [4.815, 5.157, 20.356], [1.558, 1.757, 16.737], [10.02, 10.408, 22.292], [7.536, 1.652, 20.54], [1.127, 5.241, 16.538], [7.91, 10.45, 16.844], [2.133, 10.395, 14.789], [7.757, 6.922, 16.425], [4.918, 5.01, 14.679], [3.661, 5.341, 16.755], [6.972, 8.968, 9.387], [5.347, 8.459, 14.586], [7.611, 10.572, 13.29], [6.436, 3.076, 15.412]]}, "run_times": ["melt and quench of 2 cells with the learned potential PET-MAD, 64 runs (152 atoms): 1,968 to 5,319 s each on 4 vCPUs (AMD EPYC, Intel Xeon).", "r²SCAN relaxation, 122 runs (152 atoms): 125 to 1,780 s each on 16 vCPUs (AMD EPYC, Intel Xeon).", "HSE06 single point, 4 runs (152 atoms): 335 to 426 s each on 16 vCPUs (AMD EPYC)."]}